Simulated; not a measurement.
{"formula": "Ba5Bi2AsO", "space_group": "Cmc2_1", "property": "plasma frequency and Fermi velocity", "method": {"name": "r²SCAN+rVV10", "program": "The DFT code and BoltzTraP2 26.3.1", "known_error": "In our tests on 28 metals, its plasma frequencies missed the measured ones by 13% in the median and were mostly too high, most of all in the magnets Fe and FeSn, at 1.7 and 2.6 times the measured."}, "notes": ["BoltzTraP2 interpolated the bands from 165 irreducible k-points. The sums over the Fermi surface are at 300 K, without spin–orbit coupling. The plasma frequency is Drude's, unscreened. All electrons are taken to have one mean free path λ, which isn't calculated. Correlations that make electrons heavier are left out."], "caution": "Some of these results are doubtful; see the notes after them.", "values": {"plasma_frequency_eV": 1.79, "rms_fermi_velocity_1e5_m_per_s": 4.49, "resistivity_times_mean_free_path_1e-16_ohm_m2": 73.7, "lowest_plasma_frequency_eV": 0.19, "highest_plasma_frequency_eV": 3.06, "resistivity_times_mean_free_path_along_best_axis_1e-16_ohm_m2": 25.7, "resistivity_times_mean_free_path_along_worst_axis_1e-16_ohm_m2": null}, "structure": {"cell": {"a": 4.539, "b": 20.272, "c": 15.438}, "sites": [["Ba", "4a", 0, 0.0115, 0], ["Ba", "4a", 0, 0.1637, 0.2351], ["Ba", "4a", 0, 0.1645, 0.6053], ["Ba", "4a", 0, 0.2056, 0.8988], ["Ba", "4a", 0, 0.4779, 0.2173], ["Bi", "4a", 0, 0.3586, 0.562], ["Bi", "4a", 0, 0.3895, 0.9079], ["As", "4a", 0, 0.3191, 0.2547], ["O", "4a", 0, 0.0391, 0.6404]], "relaxed_in": "r²SCAN+rVV10", "starting_structure": "a calculated one from the Alexandria database"}, "ground_state": {"method": "r²SCAN+rVV10", "program": "dft", "energy_above_hull_meV_per_atom": 93, "magnetic_order": "none"}, "notes_on_the_results": {"notes": ["The plasma frequency is 3.06 eV along a, 0.48 along c and 0.19 along b, with a root mean square of 1.79. On their own k-mesh, these sums have 0.24 states per eV and atom at the Fermi level.", "The resistivity times λ is 25.7 × 10⁻¹⁶ Ω m² along a, 638 along c and 4000 along b, with a harmonic mean of 73.7. A product of over 999 isn't given as a value, since it is only rough, and the k-mesh's noise can make it far too low.", "A plasma frequency under 0.2 eV may be mostly the k-mesh's noise.", "Its free electrons move almost only along one direction. Such a metal often opens a gap by a Peierls distortion, which needs a larger cell or less symmetry than the relaxation allows."]}, "run_times": {"this_property": ["r²SCAN+rVV10 single point with band energies, 5 runs (18 atoms, 80 k-points): from 16 s (bands at 28 k-points) to 81 s (bands at 320 k-points) on 16 vCPUs (AMD EPYC), summing to 4.2 min.", "BoltzTraP2, band interpolation and Boltzmann transport, 3 runs (18 atoms): from 2 s (9 bands, 28 irreducible k-points) to 2 s (9 bands, 165 irreducible k-points) on 4 vCPUs (Intel Xeon), summing to 6 s.", "Together these used 67 vCPU-minutes."]}}